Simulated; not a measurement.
{"formula": "CrTiSe4", "space_group": "P2/m", "property": "orbital make-up of the electronic states", "method": {"name": "r²SCAN+rVV10, with Löwdin's projections of the states", "program": "our DFT code", "known_error": "In our tests on 61 crystals, our DFT code and VASP agreed within 0.05 eV on a centre and 1 point on a share nine times in ten, but another choice of orbitals often changes a share by 10 to 60% of itself, and typically moves a centre by 0.1 eV, or by 0.3 for an early metal's d and 0.7 for a metal's p."}, "notes": ["Our DFT code projects the states on free atoms' orbitals, made orthogonal by Löwdin's method, and our own script averages over energy, so counts and shares are approximate.", "A shell's centre is the mean energy of the middle 80% of its filled states, over all its element's atoms, and its marks are the means around their 10% and 90% points. Its count includes its share of the bonds, so a formally empty shell has one too.", "Energies are from the Fermi level, and states are counted down to −17 eV. A shell may have gaps between its marks, so its centre is a mean and needn't be a level. Weight in a distant band can pull a mark far out, and the centre too.", "Densities of states are of both spins, and are converged to about 5%, except beside narrow peaks and in dips. Those at the Fermi level are averaged over about 0.1 eV, so beside a steep edge they take in its tail.", "The rest of the states lies in shells that aren't named, such as most elements' outer s, or in no orbital, as between the atoms. Most metals' empty p shells aren't projected on, so their neighbours' counts and shares take in part of that weight.", "These states are calculated without spin–orbit coupling, which would split Se 4p.", "The remaining notes are on the crystal's structure and ground state.", "Without a U, r²SCAN+rVV10 can turn an insulating sulfide or selenide with moments into a metal, as r²SCAN did GaV₄S₈ in our tests, though most such metals had no gap in HSE06 either.", "r²SCAN+rVV10 can give a metal moments that are too large, or that the real one lacks, and can choose the wrong order."], "values": {"filled_shells": {"Cr 3d": {"electrons_per_atom": 4.8, "centre_eV": -2.13, "lower_mark_eV": -4.9, "upper_mark_eV": -0.7}, "Ti 3d": {"electrons_per_atom": 2.7, "centre_eV": -2.63, "lower_mark_eV": null, "upper_mark_eV": -1.0}, "Se 4p": {"electrons_per_atom": 4.4, "centre_eV": -2.71, "lower_mark_eV": -4.6, "upper_mark_eV": -0.9}}, "states_at_the_fermi_level_per_eV_per_atom": 0.37, "mean_states_per_eV_per_atom_in_ranges_from_the_fermi_level": {"−1.5 to 0 eV": 0.7, "−0.3 to 0 eV": 0.38, "0 to 0.3 eV": 0.37, "0 to 1.5 eV": 0.41}, "shares_at_the_fermi_level_percent": {"Se 4p": 68, "Cr 3d": 20, "Ti 3d": 9, "the rest": 3}, "states_at_the_fermi_level_per_eV_per_atom_of_its_element": {"Cr 3d": 0.44, "Ti 3d": 0.2, "Se 4p": 0.38}}, "structure": {"cell": {"a": 5.997, "b": 3.54, "c": 5.967, "beta": 90.39}, "sites": [["Cr", "1a", 0, 0, 0], ["Ti", "1e", 0.5, 0.5, 0], ["Se", "2m", 0.3309, 0, 0.7446], ["Se", "2n", 0.1615, 0.5, 0.2491]], "relaxed_in": "r²SCAN+rVV10", "starting_structure": "a calculated one, made by putting other elements into a structure from the Materials Project or the Crystallography Open Database and relaxing it with the learned potential PET-OMat"}, "ground_state": {"method": "r²SCAN+rVV10", "program": "our DFT code", "energy_above_hull_meV_per_atom": 25, "magnetic_order": "ferromagnetic"}, "notes_on_the_results": {"notes": ["Part of Ti 3d lies far down, among the s bands, which pull its lower mark down to −7.0 eV, so that isn't given as a value.", "Within 1.5 eV of the Fermi level the density of states, per eV and atom and averaged over about 0.1 eV, is highest (1.10) at −1.15 eV. Within 1.5 eV of the Fermi level it is lowest (0.081) at +0.65 eV."]}, "run_times": {"this_property": ["Our DFT code, r²SCAN+rVV10 single point with density of states (6 atoms, 360 k-points, 2,299-point k-mesh for the density of states, spin-polarised): 50 s on 16 vCPUs (AMD EPYC)."]}}